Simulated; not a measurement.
{"formula": "YFe2Al10", "space_group": "Cmcm", "property": "dilute substitutional solute", "of": {"solute": "Mn"}, "method": {"name": "r²SCAN supercell, relaxed in a fixed cell and corrected for its strain", "program": "dft", "known_error": "In pure non-magnetic metals, plain r²SCAN missed 22 measured heats of solution by 0.13 eV on average and up to 0.5, 32 changes of volume by 0.6 Å³ and up to 3.8, with transition metals' the worst, and 18 bindings with a vacancy by 0.07 eV and up to 0.2, and all three heats at saturation were 0.3 to 0.7 eV too high; no compound was checked; no magnet was checked in this functional."}, "notes": ["One atom of Mn took the place of one of Fe or Al or Y in an antiferromagnetic supercell of 104 atoms that repeats every 12.6 Å, and the atoms were relaxed in the fixed cell. Each of seven unlike sites was calculated.", "An element's sites are numbered in the order in which the structure lists them."], "caution": "Some of these results are doubtful; see the notes after them.", "structure": {"cell": {"a": 8.882, "b": 10.086, "c": 8.914}, "sites": [["Y", "4c", 0, 0.1251, 0.25], ["Fe", "8d", 0.25, 0.25, 0], ["Al", "8e", 0.2275, 0, 0], ["Al", "8f", 0, 0.1596, 0.5973], ["Al", "8f", 0, 0.3755, 0.0506], ["Al", "8g", 0.1506, 0.6288, 0.25], ["Al", "8g", 0.228, 0.3603, 0.25]], "relaxed_in": "r²SCAN", "starting_structure": "a calculated one from the Materials Project"}, "values": {"heat_of_solution_from_its_element_eV": null, "heat_of_solution_at_saturation_eV": null, "change_of_volume_Å3_per_solute_atom": null}, "ground_state": {"method": "r²SCAN", "program": "dft", "energy_above_hull_meV_per_atom": 0, "magnetic_order": "antiferromagnetic"}, "notes_on_the_results": {"notes": ["Those differ slightly, which adds to the error of any difference between the runs, and can by itself fail a check.", "With the Mn on Al5, a check fails. It changes the moments of atoms over 5.1 Å away by up to 0.6 μB, so the supercell has left the crystal's magnetic state. With the Mn on Al4, a check fails. It changes the moments of atoms over 5.2 Å away by up to 1.3 μB, so the supercell has left the crystal's magnetic state. So the numbers below are only as calculated, and none counts as a value.", "Its heat of solution on Fe is −0.89 eV, counted from antiferromagnetic δ-Mn (space group Im-3m, lower in r²SCAN than its usual form), so dissolving it gives off heat. That is for the growth of the host that favours the solute most, with a chemical potential, counted from the element at 0 K, of −1.04 eV for Fe, in equilibrium with elemental Al and solid YAl₃ from the Materials Project. The heat would be −0.41 eV on Al1, −0.24 eV on Al5, −0.21 eV on Al4, −0.11 eV on Al3, −0.07 eV on Al2 and 0.60 eV on Y, in the growth that favours each. So those differences needn't be site preferences. The Mn prefers the site of Fe to that of Al1 by 0.59 eV where the host is grown poorest in Fe, the site of Fe to that of Al1 by 0.09 eV where it is poorest in Al, and the site of Fe to that of Al1 by 0.49 eV where it is poorest in Y. At saturation the heat on Fe is 0.04 eV, with chemical potentials, counted from the elements at 0 K, of −0.93 eV for Mn and −1.04 eV for Fe, in equilibrium with elemental Al, solid YAl₃ from the Materials Project and solid Mn₃Al₁₀ from the Materials Project. The higher the heat at saturation, the less dissolves.", "With the Mn on Fe, relaxing moves the nearest atoms: 10 Al by 0.03 Å outwards. The Mn stays on the site, and as nearest neighbours has 10 Al at 2.53 to 2.72 Å. By the cell's stress and the host's bulk modulus, each atom of Mn would swell the crystal by 4.7 Å³, or 31% of a mean atom's volume. The Mn has a moment of 2.22 μB. A real solute's may fluctuate or be screened, which this calculation can't show, and its size and heat depend on it. The cell has a net moment of 1.71 μB, along the solute's.", "On Al1 the Mn would change the volume by +0.5 Å³, has a moment of 3.19 μB, and has 2 Fe at 2.60 Å and 8 Al at 2.61 to 2.71 Å. On Al3 it would change the volume by −0.7 Å³, has a moment of 3.40 μB, and has 8 Al at 2.56 to 3.01 Å and 2 Fe at 2.68 Å. On Y it would change the volume by −5.7 Å³, has a moment of 4.16 μB, and has 16 Al at 2.85 to 3.88 Å and 4 Fe at 3.25 to 3.28 Å.", "No site between the atoms was calculated. Each cell was relaxed again after the Mn had been pushed 0.3 Å off its place, so that no symmetry could hold it. That gained no more than 0.02 eV. A lower form may still have been missed. Zero-point motion and the entropy of vibrations are left out.", "The remaining notes are on the crystal's structure and ground state.", "Only some starts reach its moments, and DFT often gives such a metal moments that the real one lacks, so this one's may not be real."]}, "run_times": {"this_property": ["Choice of a supercell: 2 s on 16 vCPUs (AMD EPYC).", "r²SCAN single point, 20 runs (spin-polarised): from 1.9 min to 15 min (both of those: 104 atoms, 16 k-points) on 16 vCPUs (AMD EPYC), summing to 1.9 h.", "r²SCAN single point, 4 runs (104 atoms, 5×5×5 k-mesh, spin-polarised): 13 to 23 min each on 32 vCPUs (AMD EPYC), summing to 66 min.", "r²SCAN relaxation in a fixed cell, 18 runs (104 atoms, 16 k-points, spin-polarised): from 3.1 min to 6.4 min (both of those: 5 steps) on 16 vCPUs (AMD EPYC), summing to 81 min.", "r²SCAN relaxation in a fixed cell, with its SCF unconverged, 3 runs (104 atoms, 16 k-points, spin-polarised): from 25 min to 94 min (4 steps) on 16 vCPUs (AMD EPYC), summing to 2.4 h.", "r²SCAN relaxation in a fixed cell, 3 runs (104 atoms, 16 k-points, spin-polarised): from 97 min (4 steps) to 2.6 h (6 steps) on 32 vCPUs (AMD EPYC), summing to 6.4 h.", "r²SCAN relaxation in a fixed cell (104 atoms, 16 k-points, spin-polarised, 5 steps): 76 min on 16 vCPUs (AMD EPYC).", "Together these used 351 vCPU-hours.", "Its runs, timed or not, include those on the perfect crystal, but not any shared ones behind its elements' energies and its competing phases."]}}